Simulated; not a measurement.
{"formula": "Bi4Te3Se3", "space_group": "Cm", "property": "Seebeck coefficient against doping and temperature", "of": {"carriers": "holes"}, "method": {"name": "Boltzmann equation at a constant relaxation time, on r²SCAN's bands with spin–orbit coupling and without rVV10", "program": "The DFT code and BoltzTraP2 26.3.1", "known_error": "In our tests on 18 doped crystals with gaps under 1 eV in r²SCAN, it missed 76 measured coefficients by 24 μV/K in the median, and nine in ten by under 100. Our checks add no k-points between the lines that a note describes, so a value can occasionally be off by several times what they show, above all where many bands cross near an edge, as in a supercell."}, "notes": ["The undoped values hang on the gap, and the coefficient above all on the assumption that electrons and holes have the same relaxation time.", "Each mass is that of one parabolic band with as many holes and the same conductivity or Seebeck coefficient. Those are of the holes alone, and count the undoped crystal's own among them.", "The values without an axis are for grains of all orientations side by side. In so low a symmetry the axes are the conductivity's principal ones, which are found anew at each doping and temperature.", "While one sign of carrier conducts, the coefficient depends on how the relaxation time changes with energy, and not on its length. The second set of values has scattering in proportion to the density of states, which in doped crystals missed measurements by more, nearly always falling short, and sometimes had the wrong sign.", "The highest power factor is sought among the dopings of 10¹⁷ to 10²¹ per cm³ that give the coefficient the carriers' own sign, and leave the Fermi level within 0.5 eV of the gap.", "Doping only moves the Fermi level in the static crystal's bands, which is crude at 10²¹ per cm³. Phonon drag and polarons are left out, and whether the crystal can be so doped or so heated isn't calculated.", "The remaining notes are on the crystal's structure and ground state.", "The ground state's two gaps alone don't show whether spin–orbit coupling has inverted the bands.", "Without spin–orbit coupling, the gap in r²SCAN+rVV10 of a compound of Pb, Bi or Po can be far wider than the real one, as it is in PbTe and Bi₂Te₃.", "With spin–orbit coupling a gap in r²SCAN+rVV10 is usually too narrow, unless the bands are inverted, so it needn't be nearer the real one than the gap without."], "caution": "Some of these results are doubtful; see the notes after them.", "values": {"net_doping_per_cm3": [1e+18, 1e+19, 1e+20, 1e+21], "seebeck_coefficient_microvolt_per_K": {"300 K": [392, 315, 147, 28], "600 K": [12, 182, 216, 67], "900 K": [-10, 31, 211, 108]}, "seebeck_coefficient_with_scattering_by_density_of_states_microvolt_per_K": {"300 K": [100, 206, 79, -2], "600 K": [-174, -111, 122, 15], "900 K": [-138, -136, -7, 35]}, "seebeck_coefficient_by_axis_microvolt_per_K": {"best conducting": {"300 K": [381, 309, 142, 26], "600 K": [-8, 162, 210, 60], "900 K": [-31, 8, 196, 97]}, "second": {"300 K": [375, 310, 143, 25], "600 K": [-27, 147, 210, 66], "900 K": [-45, -7, 194, 106]}, "third": {"300 K": [488, 346, 166, 37], "600 K": [287, 349, 242, 83], "900 K": [244, 271, 280, 129]}}, "conductivity_over_relaxation_time_1e18_per_ohm_m_s": {"300 K": [0.11, 0.87, 7.9, 43], "600 K": [1.1, 1.2, 6.4, 39], "900 K": [3.4, 3.3, 5.8, 35]}, "conductivity_over_relaxation_time_by_axis_1e18_per_ohm_m_s": {"best conducting": {"300 K": [0.15, 1.2, 11, 54], "600 K": [1.5, 1.7, 8.4, 49], "900 K": [4.7, 4.6, 7.5, 43]}, "second": {"300 K": [0.13, 1.0, 9.3, 47], "600 K": [1.4, 1.5, 7.3, 43], "900 K": [4.4, 4.3, 6.7, 39]}, "third": {"300 K": [0.041, 0.37, 3.9, 29], "600 K": [0.32, 0.5, 3.5, 26], "900 K": [0.98, 1.1, 3.2, 24]}}, "undoped_seebeck_coefficient_microvolt_per_K": {"300 K": -7, "600 K": -9, "900 K": -15}, "undoped_seebeck_coefficient_with_scattering_by_density_of_states_microvolt_per_K": {"300 K": -278, "600 K": -177, "900 K": -138}, "undoped_seebeck_coefficient_by_axis_microvolt_per_K": {"best conducting": {"300 K": -26, "600 K": -29, "900 K": -35}, "second": {"300 K": -44, "600 K": -48, "900 K": -49}, "third": {"300 K": 276, "600 K": 272, "900 K": 241}}, "undoped_conductivity_over_relaxation_time_1e18_per_ohm_m_s": {"300 K": 0.065, "600 K": 1.1, "900 K": 3.4}, "undoped_conductivity_over_relaxation_time_by_axis_1e18_per_ohm_m_s": {"best conducting": {"300 K": 0.093, "600 K": 1.6, "900 K": 4.7}, "second": {"300 K": 0.084, "600 K": 1.4, "900 K": 4.4}, "third": {"300 K": 0.017, "600 K": 0.3, "900 K": 0.97}}, "undoped_carriers_of_each_sign_per_cm3": {"300 K": 3.2e+17, "600 K": 6.3e+18, "900 K": 2.4e+19}, "fermi_level_below_the_valence_band_top_eV": {"300 K": [-0.07, -0.01, 0.07, 0.24], "600 K": [-0.13, -0.09, 0.02, 0.22], "900 K": [-0.16, -0.14, -0.04, 0.2]}, "conductivity_mass_in_electron_masses": {"300 K": [0.32, 0.33, 0.36, 0.65], "600 K": [0.42, 0.42, 0.45, 0.71], "900 K": [0.54, 0.54, 0.56, 0.8]}, "seebeck_mass_in_electron_masses": {"300 K": [1.1, 1.2, 1.3, 0.94], "600 K": [1.2, 1.2, 1.2, 1.2], "900 K": [1.3, 1.3, 1.3, 1.3]}, "highest_power_factor_over_relaxation_time_1e10_W_per_m_K2_s": {"300 K": 17, "600 K": 33, "900 K": 46}, "doping_at_that_power_factor_per_cm3": {"300 K": 1e+20, "600 K": 2e+20, "900 K": 4e+20}, "seebeck_coefficient_at_that_power_factor_microvolt_per_K": {"300 K": 144, "600 K": 167, "900 K": 154}, "gap_of_these_bands_eV": 0.18}, "structure": {"cell": {"a": 20.549, "b": 4.264, "c": 7.378, "beta": 96.98}, "sites": [["Bi", "2a", 0, 0, 0], ["Bi", "2a", 0.1828, 0, 0.3901], ["Bi", "2a", 0.4979, 0, 0.4997], ["Bi", "2a", 0.6821, 0, 0.8997], ["Te", "2a", 0.4124, 0, 0.8071], ["Te", "2a", 0.7687, 0, 0.5904], ["Te", "2a", 0.9117, 0, 0.3011], ["Se", "2a", 0.092, 0, 0.6976], ["Se", "2a", 0.2568, 0, 0.0873], ["Se", "2a", 0.5904, 0, 0.1982]], "relaxed_in": "r²SCAN+rVV10", "starting_structure": "a calculated one from the Alexandria database"}, "ground_state": {"method": "r²SCAN+rVV10", "program": "dft", "energy_above_hull_meV_per_atom": 1, "magnetic_order": "none"}, "notes_on_the_results": {"notes": ["The undoped crystal's own electrons and holes change the coefficient by 10 μV/K or more up to 10¹⁸ per cm³ at 300 K, up to 10¹⁹ at 600 K and up to 10²⁰ at 900 K, and the second set's often at heavier doping and lower temperature too. Those values, of which some even have their sign reversed, hang on the gap, and on giving electrons and holes the same relaxation time. r²SCAN usually makes a gap too narrow. HSE06 gives these bands a gap of 0.21 eV.", "The bands have a gap of 0.18 eV, against a gap of 0.51 eV without spin–orbit coupling.", "Within 0.3 eV of their top, the valence bands have maxima at a point near k = (0.29, 0, −0.08) (2 valleys, in one spin–orbit branch) and at Γ (one valley, in one spin–orbit branch, 0.04 eV lower). Here k is in the reciprocal axes of the conventional cell. Valleys with a barrier of under 15 meV between them count as one. Where the coupling parts the spins, a valley that is named for a point may lie beside it. Where two bands cross, the interpolation can make the crossing look like a valley.", "The sums count the calculated bands' states within 1.2 eV of the band edges, with BoltzTraP2's limit on the Fermi function's argument (fd._FD_XMAX) set to 60. For the second set, our script finds the mean squared velocity at each energy in bins of 0.005 meV, on up to eight randomly shifted k-meshes.", "BoltzTraP2 interpolated the bands from 1,333 k-points that symmetry leaves distinct, and misses further points near the edges by about 2 meV. The crystal's lattice planes lie up to 10.2 Å apart, so each k-point near a band edge was put on a line of 12 across the zone, at right angles to those planes. As a check, the sums were repeated with lines of half as many, and with a Fourier series that is smoother from one line to the next, and on a coarser mesh of the interpolated bands, each time with other random shifts. That changes the given tables of Seebeck coefficients and conductivities by 3% or less, with a coefficient's size taken as at least 86 μV/K and at most 500."]}, "run_times": {"this_property": ["r²SCAN single point, 2 runs (10 atoms): 12 s (36 k-points) and 26 s (135 k-points) on 4 vCPUs (AMD EPYC).", "r²SCAN single point with band energies (10 atoms, 100 k-points, bands at 127 k-points): 24 s on 16 vCPUs (AMD EPYC).", "r²SCAN single point with band energies (10 atoms, 100 k-points, bands at 5 k-points): 21 s on 4 vCPUs (AMD EPYC).", "r²SCAN+SOC single point with band energies, 4 runs (10 atoms, 60 k-points): from 51 s (bands at 40 k-points) to 2.1 min (bands at 213 k-points) on 16 vCPUs (AMD EPYC), summing to 5.8 min.", "r²SCAN+SOC single point with band energies, 4 runs (10 atoms, 60 k-points): from 3.4 min (bands at 224 k-points) to 5.7 min (bands at 223 k-points) on 16 vCPUs (Intel Xeon), summing to 19 min.", "BoltzTraP2, band interpolation and Boltzmann transport, 4 runs (10 atoms, 18 bands): from 45 s to 2.6 min (both of those: 1,333 irreducible k-points) on 4 vCPUs (Intel Xeon), summing to 6.2 min.", "BoltzTraP2, band interpolation and search for valleys (10 atoms, 18 bands, 445 irreducible k-points): 16 s on 4 vCPUs (AMD EPYC).", "Together these used 7.2 vCPU-hours."]}}